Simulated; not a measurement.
{"film": "amorphous In–Zn oxide (In:Zn = 1:3)", "defect": "an oxygen vacancy", "method": "Plane-wave PAW DFT in VASP 6.6.1, with the potentials In_d, Ga_d_GW, Zn, O and H, at 450 eV, in a periodic amorphous cell of about 72 metal atoms, made self-consistent at the one k-point (¼, ¼, ¼). Each run begins with a rough one in PBEsol, which in a charged cell gives a BRMIX warning, as it starts from neutral atoms. Every run is a single point at a structure that r²SCAN relaxed in our DFT code, in a cell that a learned potential had quenched. A defect's structure is a minimum from a search about one site. It needn't be the lowest there, nor its charge the stable one. The cell has one defect for about 100 O, and a uniform background cancels any charge. Its O are matched to the perfect film's by the least movement, which also names any vacant site, and a distance from the defect is from the nearest of that site and its H. The O K edge is the absorption of X-rays by one O's 1s electron, in the dipole approximation, as the mean of three polarisations. The cell is made self-consistent, without spin, with a whole 1s electron or half of one taken from that O and from the cell, in the meta-GGA r²SCAN or LAK. With that density held, the empty levels are found at four special k-points. A line's energy is its level, plus the cost in total energy of the whole hole in the same functional, plus one constant for each method, which puts crystalline ZnO's highest peak at 537.6 eV, the median of seven published spectra, which span 1.1 eV. Lines are Gaussians, 1 eV wide at half height, and there are no vibrations or excitations of a second electron. Everything is for 528 to 548 eV. The edge is where the cross-section first reaches 0.25 Mb, the mean energy is weighted by it, and a peak is a maximum that stands out by 3% of the highest. An initial-state shift is the depth of r²SCAN's 1s level with no hole, less the mean in the perfect cell. For that, the levels of the half of the atoms that lie furthest from the defect are aligned with the perfect cell's. The O is the hydroxyl's, or at a vacancy the one within 4 Å whose level the vacancy changes most, up or down. It's compared with the O at the same site of the perfect film. A film's spectrum would be the mean over all its O. In, Ga and Zn count as bonded to O within 2.65, 2.35 and 2.5 Å, and to H within 2.45, 2.2 and 2.25, and H to O within 1.3.", "film's_making": "The film is modelled by 7 cubic, periodic and stoichiometric cells of 153 atoms, with no surface and no hydrogen of their own. A learned potential cooled each from a melt, at 30 K/ps from 1,900 to 700 K, at no pressure. Most compositions were cooled more slowly, but those like this one then tend to crystallise. 3 more of this film's cells were dropped for beginning to crystallise. r²SCAN relaxed the cells to zero pressure, though a cube keeps a shear stress of about 1 GPa, and aged them: it put a vacancy (neutral, and +2) or a proton at each O, or a hydride beside each metal atom, relaxed, undid that and relaxed again, and kept any form that was over 0.04 eV lower with no O–O or metal–metal bond. A wider search can still find lower ones. A sputtered or ALD film isn't made so, and its structure may differ.", "known_errors": "At three sites in r²SCAN with a whole hole, a 3×3×3 mesh in place of the four k-points changed the cross-section by 1% on average, and moved the edge and peaks by at most 0.1 eV, though a faint peak can come or go. No larger cell was tried, and no second code has repeated a spectrum.", "lab_check": "Six measured peaks of crystalline β-Ga₂O₃, In₂O₃ and Mg(OH)₂ were compared with our nearest ones. On the scale that we had fixed beforehand, from the highest peaks of ZnO and MgO, r²SCAN's with a whole hole were 1.0 eV off on average, or 30% of the peaks' spacing, which misses our bar of 15%. That matched different peaks of MgO, so after seeing the spectra we set the scale here on ZnO alone. On it the miss is 0.5 eV (15%) with a whole hole in either functional, which is no fresh test. Half a hole does as well on the oxides, but gives no separate first peak in the hydroxide. The heights weren't checked, and we found no measured spectrum of a film like these or of a defect.", "series": "O K edges: oxygen vacancies in amorphous In–Zn oxide (In:Zn = 1:3)", "cell": {"name": "cell 5, site 138", "atoms_with_no_defect": "In18 Zn54 O81", "side_Å": 12.4, "film's_density_g/cm³": 6.03}, "charge": "0", "metals_about_the_vacant_site_in_the_perfect_film": "In3Zn", "atoms_within_4_Å_of_the_defect_or_described_below,_by_their_numbers_in_this_cell,_xyz_in_Å": "the vacant site: 0.00 0.00 0.00; In 1: -1.61 -0.06 -0.78; O 147: 0.95 0.17 1.75; In 10: 1.05 0.52 -1.67; Zn 55: 1.14 -1.78 1.39; In 12: -0.16 1.97 1.77; O 101: 0.34 -2.40 -1.16; O 73: -0.41 1.97 -2.29; O 142: 2.61 1.59 -0.72; O 91: -2.07 1.04 2.14; O 74: 2.71 -0.84 -1.98; O 139: -3.33 -0.98 0.21; O 123: -2.17 -1.40 -2.36; In 6: 2.89 1.17 1.65; O 104: -1.16 3.33 0.59; O 109: -3.07 1.59 -1.06; O 85: 2.66 -2.63 0.66; O 77: 1.79 2.99 1.61; In 16: -0.27 -2.09 -3.22; O 116: -1.36 -3.35 1.39; Zn 64: 0.95 -0.27 3.76; O 106: 0.60 -0.19 -3.85; O 148: 0.55 -2.14 3.26; Zn 69: -0.51 -3.91 -0.38", "about_this_form": ["In r²SCAN this form's highest filled level lies over the conduction edge or within 0.3 eV of it, so in a larger cell the band may take its electrons."], "O": "atom 147", "is": "the most changed O within 4 Å", "neighbours_(and_how_many_O_each_metal_has)": "Zn at 1.99 Å (3 O), Zn at 2.06 Å (4 O), In at 2.12 Å (5 O), In at 2.19 Å (6 O)", "from_the_defect_Å": 2.0, "in_the_perfect_film": "Zn at 1.92 Å (4 O), Zn at 1.98 Å (4 O), In at 2.05 Å (6 O), In at 2.10 Å (5 O)", "moved_from_there_Å": 0.48, "initial-state_shift_in_r²SCAN_eV": 0.28, "of_which_the_change_from_the_perfect_film_eV": 0.53, "absorption_in_the_perfect_film": {"cross-section_in_Mb_at_every_0.5_eV_from_528_eV": {"r²SCAN, whole hole": "0.00 0.00 0.00 0.00 0.00 0.02 0.06 0.13 0.26 0.46 0.72 0.90 0.90 0.78 0.66 0.64 0.62 0.55 0.53 0.54 0.54 0.55 0.62 0.74 0.82 0.79 0.73 0.65 0.62 0.58 0.50 0.44 0.38 0.38 0.38 0.37 0.38 0.40 0.37 0.33 0.33", "r²SCAN, half a hole": "0.00 0.00 0.00 0.01 0.02 0.05 0.11 0.19 0.31 0.49 0.72 0.90 0.92 0.74 0.65 0.73 0.76 0.71 0.66 0.60 0.54 0.56 0.69 0.85 0.91 0.89 0.83 0.82 0.81 0.73 0.63 0.52 0.49 0.48 0.45 0.44 0.46 0.45 0.40 0.38 0.41", "LAK, whole hole": "0.00 0.00 0.00 0.00 0.01 0.02 0.07 0.15 0.28 0.49 0.74 0.88 0.87 0.76 0.66 0.63 0.57 0.50 0.49 0.51 0.51 0.53 0.60 0.70 0.77 0.75 0.69 0.61 0.58 0.55 0.48 0.42 0.37 0.37 0.37 0.36 0.38 0.39 0.36 0.32 0.33"}, "peaks_in_eV_(and_Mb)": {"r²SCAN, whole hole": "533.7 (0.92), 540.0 (0.82), 546.5 (0.40)", "r²SCAN, half a hole": "533.8 (0.94), 535.8 (0.76), 540.0 (0.91), 546.1 (0.47)", "LAK, whole hole": "533.7 (0.89), 540.1 (0.77), 546.4 (0.39)"}, "edge_eV": {"r²SCAN, whole hole": 531.97, "r²SCAN, half a hole": 531.79, "LAK, whole hole": 531.9}, "mean_energy_eV": {"r²SCAN, whole hole": 539.03, "r²SCAN, half a hole": 539.19, "LAK, whole hole": 538.97}}, "absorption_with_the_defect": {"cross-section_in_Mb_at_every_0.5_eV_from_528_eV": {"r²SCAN, whole hole": "0.00 0.00 0.00 0.00 0.00 0.02 0.08 0.20 0.37 0.59 0.85 1.14 1.29 1.10 0.82 0.64 0.54 0.45 0.46 0.54 0.56 0.57 0.63 0.63 0.57 0.53 0.47 0.45 0.48 0.50 0.51 0.51 0.50 0.43 0.36 0.36 0.36 0.35 0.32 0.32 0.31", "r²SCAN, half a hole": "0.00 0.00 0.00 0.00 0.02 0.07 0.14 0.25 0.40 0.59 0.83 1.16 1.39 1.23 0.95 0.83 0.71 0.61 0.62 0.62 0.60 0.68 0.76 0.75 0.70 0.62 0.56 0.59 0.60 0.61 0.62 0.64 0.57 0.47 0.44 0.44 0.42 0.39 0.37 0.35 0.35", "LAK, whole hole": "0.00 0.00 0.00 0.00 0.00 0.03 0.09 0.22 0.41 0.63 0.86 1.12 1.23 1.05 0.78 0.59 0.48 0.41 0.44 0.52 0.53 0.55 0.61 0.60 0.54 0.51 0.46 0.43 0.48 0.49 0.50 0.50 0.49 0.42 0.35 0.35 0.36 0.34 0.31 0.31 0.31"}, "peaks_in_eV_(and_Mb)": {"r²SCAN, whole hole": "533.9 (1.29), 539.3 (0.64), 543.5 (0.51)", "r²SCAN, half a hole": "534.0 (1.39), 539.1 (0.77), 543.4 (0.64)", "LAK, whole hole": "533.9 (1.23), 539.2 (0.62), 543.5 (0.50)"}, "edge_eV": {"r²SCAN, whole hole": 531.66, "r²SCAN, half a hole": 531.49, "LAK, whole hole": 531.59}, "mean_energy_eV": {"r²SCAN, whole hole": 538.48, "r²SCAN, half a hole": 538.56, "LAK, whole hole": 538.44}}, "change_from_the_perfect_film_eV": {"edge": {"r²SCAN, whole hole": -0.31, "r²SCAN, half a hole": -0.3, "LAK, whole hole": -0.31}, "mean energy": {"r²SCAN, whole hole": -0.55, "r²SCAN, half a hole": -0.63, "LAK, whole hole": -0.53}}, "run_times": ["r²SCAN ground state, with core levels and field gradients, in VASP, 2 runs (152 to 153 atoms): 508 to 571 s each on 16 vCPUs (AMD EPYC).", "r²SCAN single point with a core hole, and its absorption at that density, in VASP, 2 runs (152 to 153 atoms): 1,613 to 1,711 s each on 16 vCPUs (Intel Xeon).", "r²SCAN single point with half a core hole, and its absorption at that density, in VASP, 2 runs (152 to 153 atoms): 1,100 to 1,352 s each on 16 vCPUs (AMD EPYC).", "LAK single point with a core hole, and its absorption at that density, in VASP, 2 runs (152 to 153 atoms): 1,781 to 2,086 s each on 16 vCPUs (AMD EPYC).", "LAK ground state, with core levels and field gradients, in VASP, 2 runs (152 to 153 atoms): 523 to 709 s each on 16 vCPUs (AMD EPYC, Intel Xeon)."]}